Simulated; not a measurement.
{"property": "formation energy and charge levels of a defect in a 2D semiconductor or insulator", "host": "monolayer WSe₂ (2H)", "formula": "WSe2", "defect": "the atoms of NH₂ on a site of Se", "symbol": "NH₂_Se", "series": ["Groups on a site of Se, in monolayer WSe₂, with what is put in changing", "Monolayers with NH₂ on the site of an anion, with the host changing"], "method": "Plane-wave PAW DFT in our DFT code, on a free-standing monolayer that repeats only in its plane, with no symmetry and no vibrations. r²SCAN+rVV10 made 84 rough relaxations in a cell of 48 sites at one k-point, from different sites, remade bonds, random moves and net spins, and from the lowest neutral shapes among 120 relaxations in the learned potential PET-MAD and in another. r²SCAN+rVV10 relaxed the lowest few at each charge in the main cell of 108 sites at Γ, and HSE06, which has no dispersion here, relaxed the lowest few of those, and each charge's shape at the next. r²SCAN+rVV10 also tried HSE06's lowest. rev-vdW-DF2 relaxed only r²SCAN+rVV10's lowest, or failing that HSE06's. Each of these three functionals has its own lattice, which is held. Forces were brought under 0.025 eV/Å. The charges from −2 to +2 were tried. The screened hybrid is a single point on HSE06's structure. It is r²SCAN with a share of exact exchange that follows the sheet's calculated screening, from 6% at short range to 100% at long range. Spin–orbit coupling is only in the values that name it, which are single points with any moment along the normal. Each listed charge's lowest state in the main cell was tested by our DFT code's search for lower electronic states. A charged cell is corrected to a lone defect by our own form of the dielectric-slab correction (after Komsa and others, Phys. Rev. X 4, 031044), with r²SCAN+rVV10's static polarisabilities and the far atoms' potentials.", "lab_check_and_known_error": "This kind missed its lab check for levels, sites and ionisation energies, and passed it for the type of doping. The levels were measured by tunnelling in Mo and W dichalcogenides on substrates, while these sheets are free, and are themselves uncertain by 0.1 to 0.35 eV. With spin–orbit shifts added, HSE06's one-electron levels missed 21 measured depths by 0.30 eV on average (14% of the gap, against a mark of 10%), mostly by being shallower, and ordered 87% of clearly different pairs rightly. Its charge transition levels missed 12 by 0.29 eV (15%), the screened hybrid's by 0.27 (14%), and both ordered only 55% rightly. HSE06 had the measured type of doping in 24 of 26 cases, and the site, shape or spin in 10 of 14, some of them measured on thicker crystals, and two hosts' ionisation energies missed by 3% on average. Before doubtful measurements were set aside those were 25 of 29, 10 of 15 and, for three hosts, 6%. No formation energy was checked against a measurement. In r²SCAN+rVV10, and mostly in Mo and W dichalcogenides, a cell about twice as large moved formation energies and levels by 0.02 eV on average (under 1% of the mean energy or gap), though a shallow carrier's can move by 0.2. In that functional VASP repeated 49 formation energies to 0.02 eV on average (0.7% of their mean size), and 99 levels to under 0.01 eV (0.3% of the gap). In 59 cases from across this kind, a search with three times the starts found an HSE06 state that was over 0.1 eV lower (4% of a typical gap) at 10 of 195 charges, by up to 0.85 eV, though at none in a Mo or W dichalcogenide.", "definitions": "A defect counts as named while its guests stay near their sites and no other atom leaves its own by most of a bond. Other defects of the same atoms, such as swaps, weren't searched in full. Charge transition levels are thermodynamic, between the lowest shapes and spins found at each charge, and include the weakly screened energy of charging a sheet in vacuum. Of the band gaps, only the screened hybrid's and G₀W₀'s have that energy too, so a level just beyond another method's edge (a negative depth) can be inside a free sheet's gap. The screened hybrid's depths can be a few tenths of an eV too large, as its gap is mostly wider than G₀W₀'s and lacks spin–orbit coupling. A substrate or a dielectric would narrow the gap, and make donors and acceptors shallower. A carrier spreads over the cell if its mean weight on the outer half of the atoms is over 60% of that on all. A charge that is only such a carrier isn't counted, and a method that doesn't hold a charge has no value for its levels. A defect that is positive at mid-gap acts as a donor, and one that is negative as an acceptor, while a neutral one may still be a deep trap. There two charges are given where a level lies within 0.1 eV, and a neutral defect's spread carrier counts as given up. The screening length is 2π times the in-plane polarisability. One-electron levels are Kohn–Sham eigenvalues above that method's valence band, aligned by the far atoms with no charge correction. They're among the ten bands on either side of the last filled one, less those that spread over the cell. Without spin or spin–orbit coupling each holds two electrons. HSE06's solid reservoirs have r²SCAN+rVV10's cells, which are scaled to its own minimum unless they hold layers, chains or molecules. In a limit that is rich in one of the host's elements, the monolayer sets the other's, and no further compound is considered. A method in which the monolayer is unstable against its elements has no such limits. Heights count from the bent sheet, and nearest atoms are in Å from the defect's middle, with z along the normal. Moments are Hirshfeld's. A small v is a vacancy.", "notes": ["NH₂_Se(-1) is counted, in r²SCAN+rVV10 and the runs that start from it, with another shape. There: One N lies 0.63 Å inwards and 0.15 Å sideways from a site of Se, with 1 H at 1.01 Å and 3 W at 2.07 and 2.11 (×2) Å. One H lies 0.38 Å outwards and 0.14 Å sideways from a site of Se, with 1 N at 1.01 Å. One H lies 0.13 Å from the sheet's middle plane, bridging two atoms, with 2 W at 1.81 Å. Of the host's atoms, these have drawn together: W–W from 3.30 to 2.91 Å and W–W from 3.30 to 2.92 Å.", "At the charge +2, r²SCAN+rVV10 didn't hold a further hole at the defect.", "In r²SCAN+rVV10 the level to the charge -2 lies well inside the conduction band, and isn't listed.", "In HSE06 the charge -1 is stable over less than 0.15 eV, which is within the method's error."], "host_values": {"lattice_constants_Å": {"HSE06": [3.287], "r²SCAN+rVV10": [3.299], "rev-vdW-DF2": [3.304]}, "bonds_in_HSE06_Å": {"W–Se": [2.52]}, "band_gap_eV": {"HSE06": 2.08, "screened hybrid": 2.58, "r²SCAN+rVV10": 1.7, "rev-vdW-DF2": 1.6, "r²SCAN+rVV10 with spin–orbit coupling": 1.41, "G₀W₀ from r²SCAN, on HSE06's structure": 2.35}, "valence_band_from_the_vacuum_eV": {"HSE06": -5.47, "screened hybrid": -5.77, "r²SCAN+rVV10": -5.34, "rev-vdW-DF2": -5.31, "r²SCAN+rVV10 with spin–orbit coupling": -5.09}, "static_screening_length_in_r²SCAN+rVV10_Å": 44.1, "formation_energy_eV_per_formula_unit": {"HSE06": -1.94, "r²SCAN+rVV10": -1.62, "rev-vdW-DF2": -1.48}}, "formation_energy_when_neutral_eV": {"from N₂ gas, H₂ gas and solid Se (P3_121)": {"HSE06": 1.45, "r²SCAN+rVV10": 1.11, "rev-vdW-DF2": 1.12}, "on the two limits": "They are lower bounds, since a guest's own compounds with the host's elements may form first, which can raise them by several eV.", "W-rich, with N from N₂ gas and H from H₂ gas": {"HSE06": 0.48, "r²SCAN+rVV10": 0.3, "rev-vdW-DF2": 0.38}, "Se-rich, with N from N₂ gas and H from H₂ gas": {"HSE06": 1.45, "r²SCAN+rVV10": 1.11, "rev-vdW-DF2": 1.12}}, "charge_with_the_Fermi_level_at_mid_gap": {"HSE06": "+1", "screened hybrid": "+1", "r²SCAN+rVV10": "+1", "rev-vdW-DF2": "+1"}, "charges_stable_within_the_gap": {"HSE06": [1, 0, -1], "screened hybrid": [1, 0, -1]}, "charge_transition_levels": [{"transition": "(+1/0)", "from_the_vacuum_eV": {"HSE06": -4.26, "screened hybrid": -4.28, "r²SCAN+rVV10": -4.3, "rev-vdW-DF2": -4.33, "r²SCAN+rVV10 with spin–orbit coupling": -4.3}, "above_the_valence_band_eV": {"HSE06": 1.21, "screened hybrid": 1.49, "r²SCAN+rVV10": 1.05, "rev-vdW-DF2": 0.99, "r²SCAN+rVV10 with spin–orbit coupling": 0.79}, "below_the_conduction_band_eV": {"HSE06": 0.86, "screened hybrid": 1.09, "r²SCAN+rVV10": 0.66, "rev-vdW-DF2": 0.61, "r²SCAN+rVV10 with spin–orbit coupling": 0.63}}, {"transition": "(0/-1)", "caution": "Some of these results are doubtful; see the notes after them.", "from_the_vacuum_eV": {"HSE06": -3.42, "screened hybrid": -3.4, "r²SCAN+rVV10": -3.4, "rev-vdW-DF2": -3.6, "r²SCAN+rVV10 with spin–orbit coupling": -3.42}, "above_the_valence_band_eV": {"HSE06": 2.05, "screened hybrid": 2.37, "r²SCAN+rVV10": 1.94, "rev-vdW-DF2": 1.71, "r²SCAN+rVV10 with spin–orbit coupling": 1.67}, "below_the_conduction_band_eV": {"HSE06": 0.02, "screened hybrid": 0.21, "r²SCAN+rVV10": -0.24, "rev-vdW-DF2": -0.11, "r²SCAN+rVV10 with spin–orbit coupling": -0.26}, "notes_on_the_results": {"caution": ["In HSE06 at the charge 0 the group has parted, so this level includes breaking its bond. At the charge -1, r²SCAN+rVV10 has another shape or spin than HSE06, and rev-vdW-DF2 starts from that. In that shape the group has parted."]}}], "agreement_of_the_methods": "HSE06, r²SCAN+rVV10 and rev-vdW-DF2 agree on the sign of the formation energy from the elements, and span 0.34 eV, or 23% of the largest. HSE06, screened hybrid, r²SCAN+rVV10 and rev-vdW-DF2 agree on its charge at mid-gap. From the vacuum, the 4 functionals' (+1/0) levels span 0.07 eV, or 3% of HSE06's gap. From the vacuum, the 4 functionals' (0/-1) levels span 0.20 eV, or 10% of HSE06's gap.", "states": [{"charge": 1, "method": "HSE06", "net_spin_μB": 0, "structure": "One N lies 0.64 Å inwards from a site of Se, with 1 H at 1.01 Å and 3 W at 2.09 and 2.12 (×2) Å. One H lies 0.37 Å outwards from a site of Se, with 1 N at 1.01 Å. One H lies 0.14 Å from the sheet's middle plane, in a hollow, with 3 W at 1.90 Å.", "Bader_charges_e": ["N -1.35", "H +0.41", "H -0.38"], "one_electron_levels_in_the_gap_eV": {"HSE06": [], "r²SCAN+rVV10 with spin–orbit coupling": ["1.23 (×2): empty"]}, "charge_correction_eV": 0.75, "nearest_atoms": ["N -0.57 0.33 0.95", "H -0.56 0.32 1.96", "H 1.13 -0.65 -0.20", "W 2.76 -1.59 -0.06", "W -0.56 -1.51 -0.11", "W 1.03 1.24 -0.11", "W -2.13 1.23 -0.11", "Se 2.79 0.34 -1.73", "Se 1.10 -2.58 -1.73", "Se -0.56 0.33 -1.88", "Se 1.07 -2.50 1.61", "Se 2.70 0.33 1.61", "Se -3.75 0.32 1.60", "Se -2.15 3.09 1.60", "Se 1.07 3.09 1.61", "Se -2.14 -2.47 1.61", "W 4.39 1.27 -0.02", "W 1.10 -4.43 -0.02", "W -0.54 4.09 -0.05", "W -3.81 -1.58 -0.05"]}, {"charge": 0, "method": "HSE06", "net_spin_μB": 1, "structure": "One N lies 0.63 Å inwards and 0.13 Å sideways from a site of Se, with 1 H at 1.01 Å and 3 W at 2.07 and 2.11 (×2) Å. One H lies 0.38 Å outwards and 0.13 Å sideways from a site of Se, with 1 N at 1.01 Å. One H lies 0.13 Å from the sheet's middle plane, bridging two atoms, with 3 W at 1.83 (×2) and 2.23 Å.", "largest_moments_μB": ["W 0.68", "W 0.06", "W 0.06"], "Bader_charges_e": ["N -1.35", "H +0.41", "H -0.32"], "one_electron_levels_in_the_gap_eV": {"HSE06": ["0.82: up, filled, 61% on W, 31% on Se, 8% on H"], "r²SCAN+rVV10 with spin–orbit coupling": ["0.77: filled"]}, "nearest_atoms": ["N -0.55 0.32 0.95", "H -0.55 0.32 1.96", "H 1.11 -0.64 -0.20", "W 1.05 1.19 -0.11", "W -0.51 -1.50 -0.11", "W -2.09 1.21 -0.12", "W 3.04 -1.75 -0.05", "Se 1.22 -2.58 -1.69", "Se 2.84 0.23 -1.69", "Se -0.53 0.31 -1.90", "Se 1.18 -2.50 1.57", "Se 2.76 0.23 1.57", "Se -3.68 0.27 1.59", "Se -2.08 3.06 1.60", "Se 1.14 3.03 1.62", "Se -2.05 -2.50 1.61", "W 4.48 1.19 -0.02", "W 1.21 -4.47 -0.02", "W -3.72 -1.63 -0.06", "W -0.45 4.04 -0.06"], "next_states_found": [{"higher_by_eV": {"HSE06": 0.11}, "net_spin_μB": 1, "structure": "One N lies 0.25 Å inwards and 0.40 Å sideways from a site of Se, with 2 H at 1.02 Å and 2 W at 2.17 Å. From it, that site's other neighbours are 1 W at 2.89 Å. One H lies 0.11 Å outwards and 0.56 Å sideways from a site of Se, with 1 N at 1.02 Å. One H lies 0.59 Å outwards and 0.98 Å sideways from a site of Se, with 1 N at 1.02 Å."}]}, {"charge": -1, "method": "HSE06", "net_spin_μB": 0, "structure": "One N lies 0.12 Å inwards and 0.49 Å sideways from a site of Se, with 2 H at 1.02 Å and 2 W at 2.17 Å. From it, that site's other neighbours are 1 W at 3.02 Å. One H lies 0.20 Å outwards and 0.46 Å sideways from a site of Se, with 1 N at 1.01 Å. One H lies 0.69 Å outwards and 1.09 Å sideways from a site of Se, with 1 N at 1.02 Å.", "Bader_charges_e": ["N -1.25", "H +0.40", "H +0.34"], "one_electron_levels_in_the_gap_eV": {"HSE06": ["1.11: filled, 63% on W, 26% on Se, 9% on H"], "r²SCAN+rVV10 with spin–orbit coupling": ["0.98 (×2): filled"]}, "charge_correction_eV": 0.73, "nearest_atoms": ["N 0.00 0.12 1.52", "H 0.00 -0.84 1.83", "H 0.00 0.72 2.35", "W -1.53 0.57 0.05", "W 1.53 0.57 0.05", "Se -1.65 2.50 1.68", "Se 1.65 2.50 1.68", "W 0.00 -2.33 -0.24", "Se 1.57 -3.19 1.56", "Se -1.57 -3.19 1.56", "Se 3.21 -0.41 1.66", "Se -3.21 -0.41 1.66", "Se 0.00 -0.36 -1.72", "W 0.00 3.44 0.02"], "next_states_found": [{"higher_by_eV": {"HSE06": 0.15}, "net_spin_μB": 0, "structure": "One N lies 0.63 Å inwards and 0.17 Å sideways from a site of Se, with 1 H at 1.01 Å and 3 W at 2.06 and 2.10 (×2) Å. One H lies 0.38 Å outwards and 0.16 Å sideways from a site of Se, with 1 N at 1.01 Å. One H lies 0.12 Å from the sheet's middle plane, bridging two atoms, with 2 W at 1.81 Å."}]}], "lowest_neutral_shapes_of_the_search": [{"method": "r²SCAN+rVV10, roughly, in the small cell", "above_the_lowest_eV": 0.0, "net_spin_μB": 1, "structure": "One N lies 0.62 Å inwards and 0.13 Å sideways from a site of Se, with 1 H at 1.01 Å and 3 W at 2.08 and 2.12 (×2) Å. One H lies 0.39 Å outwards and 0.12 Å sideways from a site of Se, with 1 N at 1.01 Å. One H lies 0.11 Å from the sheet's middle plane, bridging two atoms, with 3 W at 1.85 (×2) and 2.19 Å."}, {"method": "r²SCAN+rVV10, roughly, in the small cell", "above_the_lowest_eV": 0.19, "net_spin_μB": 1, "structure": "One N lies 0.24 Å inwards and 0.40 Å sideways from a site of Se, with 2 H at 1.02 Å and 2 W at 2.18 Å. From it, that site's other neighbours are 1 W at 2.90 Å. One H lies 0.10 Å outwards and 0.56 Å sideways from a site of Se, with 1 N at 1.02 Å. One H lies 0.60 Å outwards and 0.98 Å sideways from a site of Se, with 1 N at 1.02 Å."}, {"method": "r²SCAN+rVV10, roughly, in the small cell", "above_the_lowest_eV": 0.5, "net_spin_μB": 1, "structure": "One N lies 0.64 Å inwards from a site of Se, with 1 H at 1.02 Å and 3 W at 2.10 Å. One H lies 1.10 Å beyond the sheet's outer plane of atoms, leaning from its nearest atom, with 1 Se at 1.57 Å. One H lies 0.38 Å outwards from a site of Se, with 1 N at 1.02 Å."}, {"method": "r²SCAN+rVV10, roughly, in the small cell", "above_the_lowest_eV": 0.69, "net_spin_μB": 1, "structure": "One N lies 0.67 Å inwards and 0.24 Å sideways from a site of Se, with 1 H at 1.01 Å and 3 W at 2.07 (×2) and 2.11 Å. One H lies 0.34 Å outwards and 0.34 Å sideways from a site of Se, with 1 N at 1.01 Å. One H lies 0.14 Å beyond the sheet's outer plane of atoms, leaning from its nearest atom, with 1 W at 1.67 Å."}], "run_times": ["r²SCAN+rVV10 single point in our DFT code (48 atoms): 18 s on 4 vCPUs (AMD EPYC).", "r²SCAN+rVV10 rough relaxations of the search, up to eight in turn, in our DFT code, 17 runs (50 atoms): 29 to 5,657 s each on 4 vCPUs (AMD EPYC, Intel Xeon).", "relaxations with a learned potential, and not DFT (50 atoms): 5 s on one shared H100.", "relaxations with the learned potential PET-MAD, and not DFT (50 atoms): 147 s on 16 vCPUs (AMD EPYC).", "r²SCAN+rVV10 single point in our DFT code, 5 runs (108 to 110 atoms): 47 to 119 s each on 16 vCPUs (AMD EPYC, Intel Xeon).", "r²SCAN+rVV10 relaxation in our DFT code, 13 runs (110 atoms): 81 to 420 s each on 16 vCPUs (AMD EPYC, Intel Xeon).", "HSE06 single point in our DFT code (108 atoms): 17 s on one H200.", "HSE06 relaxation in our DFT code, 9 runs (110 atoms): 14 to 26 s each on one H200.", "HSE06 search for a lower electronic state in our DFT code, 3 runs (110 atoms): 51 to 96 s each on one H200.", "r²SCAN+rVV10 search for a lower electronic state in our DFT code, 4 runs (110 atoms): 275 to 929 s each on 16 vCPUs (AMD EPYC, Intel Xeon).", "screened hybrid single point in our DFT code (108 atoms): 36 s on one H200.", "screened hybrid single point with a search for a lower electronic state in our DFT code, 3 runs (110 atoms): 48 to 123 s each on one H200.", "rev-vdW-DF2 single point in our DFT code (108 atoms): 42 s on 16 vCPUs (AMD EPYC).", "rev-vdW-DF2 relaxation with a search for a lower electronic state in our DFT code, 3 runs (110 atoms): 98 to 366 s each on 16 vCPUs (AMD EPYC, Intel Xeon).", "r²SCAN+rVV10 spin–orbit single point in our DFT code (108 atoms): 15 s on one H200.", "r²SCAN+rVV10 spin–orbit single point with a search for a lower electronic state in our DFT code, 3 runs (110 atoms): 21 to 47 s each on one H200."]}